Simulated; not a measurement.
{"formula": "Au7Ga3", "space_group": "P6_3mc", "property": "Mössbauer parameters", "of": {"nucleus": "197Au"}, "method": {"name": "r²SCAN", "program": "dft", "known_error": "Those of linear gold(I) were 11 to 38% too small, and those of square-planar gold(III) up to 1.9 mm/s off, most of all where the measured one is near zero."}, "notes": ["Spin–orbit coupling is left out, which can move the gradients at and beside Au. In our tests it moved some heavy elements' by next to nothing, and Bi's in Bi₂Se₃ by over half."], "caution": "Some of these results are doubtful; see the notes after them.", "structure": {"cell": {"a": 8.372, "c": 5.913}, "sites": [["Au", "2b", "1/3", "2/3", 0], ["Au", "6c", 0.1113, 0.8887, 0.3042], ["Au", "6c", 0.4664, 0.5336, 0.3575], ["Ga", "6c", 0.2042, 0.7958, 0.69]], "relaxed_in": "r²SCAN", "starting_structure": "a calculated one from the Alexandria database"}, "values": {"sites": {"Au1": {"isomer_shift_mm_per_s": null, "quadrupole_splitting_mm_per_s": -0.82, "Vzz_1e21_V_per_m2": -7.69, "asymmetry": 0, "Vzz_axis": "along c"}, "Au2": {"isomer_shift_mm_per_s": null, "quadrupole_splitting_mm_per_s": 2.59, "Vzz_1e21_V_per_m2": 23.8, "asymmetry": 0.4, "Vzz_axis": "at 39° to its shortest bond (to Ga)"}, "Au3": {"isomer_shift_mm_per_s": null, "quadrupole_splitting_mm_per_s": -1.14, "Vzz_1e21_V_per_m2": -10.5, "asymmetry": 0.35, "Vzz_axis": "at right angles to c (towards a neighbouring Au)"}}}, "ground_state": {"method": "r²SCAN", "program": "dft", "energy_above_hull_meV_per_atom": 27, "magnetic_order": "none"}, "notes_on_the_results": {"notes": ["The parameters are for atoms at rest. Velocities are for the γ ray of 77.3 keV. The splitting has the sign of eQVzz, for the ground level's tabulated quadrupole moment Q of +547 mb (Stone, IAEA, INDC(NDS)-0833, 2021). A site's number counts its element's sites in the structure's order.", "At Au1 the isomer shift comes out as +2.29 mm/s.", "At Au1, a coarser mesh of k-points changes the quadrupole splitting by 0.07 mm/s.", "At Au2 the isomer shift comes out as +1.59 mm/s.", "At Au3 the isomer shift comes out as +1.08 mm/s.", "By Löwdin's projections in the DFT code, Au1's d orbitals hold 9.67 electrons, and dxy + dx²−y² − (dxz + dyz)/2 − dz² is +0.04, with z along the axis of Vzz; Au2's d orbitals hold 9.68 electrons, and dxy + dx²−y² − (dxz + dyz)/2 − dz² is −0.08, with z along the axis of Vzz; Au3's d orbitals hold 9.66 electrons, and dxy + dx²−y² − (dxz + dyz)/2 − dz² is +0.04, with z along the axis of Vzz. These counts move charge from anions to cations, so they compare only between sites with like neighbours, and to about 0.03 electron. A positive imbalance makes Vzz more positive, but uneven p orbitals, which aren't counted, often outweigh it.", "The isomer shift is against a source in Pt, from the density at the nucleus by a straight line that is fitted to the measured shifts of 12 sites. It misses those by nearly a fifth of their range, so the shift isn't given as a value."]}, "run_times": {"this_property": ["r²SCAN single point with electric field gradients (20 atoms, 704 k-points): 2.2 min on 4 vCPUs (Intel Xeon).", "r²SCAN single point with electric field gradients on a coarser k-mesh as a check (20 atoms, 324 k-points): 82 s on 4 vCPUs (Intel Xeon).", "r²SCAN single point (20 atoms, 324 k-points): 25 s on 16 vCPUs (AMD EPYC).", "Together these used 21 vCPU-minutes."]}}